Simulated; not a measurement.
{"formula": "CsSb2F7", "space_group": "C2/c", "property": "Raman spectrum", "method": {"name": "harmonic modes at Γ, from force constants, Born charges and Raman tensors by perturbation theory in r²SCAN, with Placzek's formula for a powder's areas at 532 nm and 300 K, off resonance", "program": "The DFT code, with our own scripts for the modes, their symmetries and their areas", "known_error": "In our tests on 40 insulators, half of 110 measured Raman lines were met within 1.4%, and nine in ten within 7%; the line of largest area was the one that is measured strongest in 8 of 10 crystals (whose spectra we took from memory), and no efficiency was set against a measured one."}, "notes": ["Strongest means of largest area. Widths aren't calculated, and a narrow line may stand taller.", "Only a few kinds of bond are examined in naming a mode's motion, so it may also stretch others.", "Wavevectors q are in the reciprocal axes of the conventional cell.", "The values leave out spin–orbit coupling.", "The remaining notes are on the crystal's structure and ground state.", "The gap of a halide in r²SCAN is typically 25 to 35% too narrow, by our tests."], "caution": "Some of these results are doubtful; see the notes after them.", "structure": {"cell": {"a": 19.683, "b": 5.411, "c": 7.11, "beta": 83.63}, "sites": [["Cs", "4e", 0, 0.7829, 0.25], ["Sb", "8f", 0.1656, 0.256, 0.2357], ["F", "4c", 0.25, 0.25, 0], ["F", "8f", 0.07, 0.3117, 0.3514], ["F", "8f", 0.1182, 0.1253, 1.0313], ["F", "8f", 0.1606, 0.4064, 0.6473]], "relaxed_in": "r²SCAN", "starting_structure": "a calculated one from the Materials Project"}, "values": {"lines_allowed_by_symmetry": 27, "strongest_line_cm-1": 572, "strongest_line_percent_of_area": 39, "strongest_line_efficiency_1e-9_per_cm_per_sr": 84, "total_efficiency_1e-9_per_cm_per_sr": 210, "lines": [{"frequency_cm-1": 34, "symmetry": "Bg", "area_percent_of_strongest": null, "kinetic_energy_and_motion": "Sb 60%, F 39%; turns Sb₂F₇ groups"}, {"frequency_cm-1": 52, "symmetry": "Bg", "area_percent_of_strongest": "<1", "kinetic_energy_and_motion": "Cs 76%"}, {"frequency_cm-1": 52, "symmetry": "Ag", "area_percent_of_strongest": 4, "kinetic_energy_and_motion": "Sb 59%, F 40%; turns Sb₂F₇ groups"}, {"frequency_cm-1": 54, "symmetry": "Ag", "area_percent_of_strongest": 1, "kinetic_energy_and_motion": "Cs 66%, Sb 22%"}, {"frequency_cm-1": 67, "symmetry": "Bg", "area_percent_of_strongest": 7, "kinetic_energy_and_motion": "F 64%, Sb 19%, Cs 17%; turns Sb₂F₇ groups"}, {"frequency_cm-1": 70, "symmetry": "Bg", "area_percent_of_strongest": "<1", "kinetic_energy_and_motion": "Cs 94%"}, {"frequency_cm-1": 83, "symmetry": "Ag", "area_percent_of_strongest": 5, "kinetic_energy_and_motion": "F 40%, Sb 32%, Cs 27%; turns Sb₂F₇ groups"}, {"frequency_cm-1": 91, "symmetry": "Bg", "area_percent_of_strongest": 5, "kinetic_energy_and_motion": "F 52%, Sb 42%; turns Sb₂F₇ groups"}, {"frequency_cm-1": 92, "symmetry": "Ag", "area_percent_of_strongest": 8, "kinetic_energy_and_motion": "F 61%, Sb 36%; turns Sb₂F₇ groups"}, {"frequency_cm-1": 107, "symmetry": "Ag", "area_percent_of_strongest": 12, "kinetic_energy_and_motion": "Sb 50%, F 49%"}, {"frequency_cm-1": 108, "symmetry": "Bg", "area_percent_of_strongest": "<1", "kinetic_energy_and_motion": "F 58%, Sb 37%"}, {"frequency_cm-1": 126, "symmetry": "Ag", "area_percent_of_strongest": 2, "kinetic_energy_and_motion": "F 89%; bends Sb₂F₇ groups"}, {"frequency_cm-1": 131, "symmetry": "Bg", "area_percent_of_strongest": 9, "kinetic_energy_and_motion": "F 78%, Sb 22%; bends Sb₂F₇ groups"}, {"frequency_cm-1": 156, "symmetry": "Bg", "area_percent_of_strongest": "<1", "kinetic_energy_and_motion": "F 73%, Sb 26%; bends Sb₂F₇ groups"}, {"frequency_cm-1": 170, "symmetry": "Ag", "area_percent_of_strongest": 3, "kinetic_energy_and_motion": "F 86%; bends Sb₂F₇ groups"}, {"frequency_cm-1": 210, "symmetry": "Ag", "area_percent_of_strongest": 8, "kinetic_energy_and_motion": "F 76%, Sb 24%; bends Sb₂F₇ groups"}, {"frequency_cm-1": 235, "symmetry": "Bg", "area_percent_of_strongest": 5, "kinetic_energy_and_motion": "F 83%, Sb 17%; bends Sb₂F₇ groups"}, {"frequency_cm-1": 245, "symmetry": "Bg", "area_percent_of_strongest": 8, "kinetic_energy_and_motion": "F 92%; bends Sb₂F₇ groups"}, {"frequency_cm-1": 252, "symmetry": "Ag", "area_percent_of_strongest": "<1", "kinetic_energy_and_motion": "F 97%; bends Sb₂F₇ groups"}, {"frequency_cm-1": 279, "symmetry": "Bg", "area_percent_of_strongest": 1, "kinetic_energy_and_motion": "F 89%; bends Sb₂F₇ groups"}, {"frequency_cm-1": 291, "symmetry": "Ag", "area_percent_of_strongest": 6, "kinetic_energy_and_motion": "F 90%; bends Sb₂F₇ groups"}, {"frequency_cm-1": 472, "symmetry": "Bg", "area_percent_of_strongest": 2, "kinetic_energy_and_motion": "F 88%; stretches Sb–F antisymmetrically"}, {"frequency_cm-1": 485, "symmetry": "Ag", "area_percent_of_strongest": 22, "kinetic_energy_and_motion": "F 90%; stretches Sb–F antisymmetrically"}, {"frequency_cm-1": 514, "symmetry": "Bg", "area_percent_of_strongest": 22, "kinetic_energy_and_motion": "F 86%; stretches Sb–F antisymmetrically"}, {"frequency_cm-1": 531, "symmetry": "Ag", "area_percent_of_strongest": 23, "kinetic_energy_and_motion": "F 86%; stretches Sb–F antisymmetrically"}, {"frequency_cm-1": 572, "symmetry": "Ag", "area_percent_of_strongest": 100, "kinetic_energy_and_motion": "F 84%, Sb 16%; stretches Sb–F symmetrically"}, {"frequency_cm-1": 578, "symmetry": "Bg", "area_percent_of_strongest": "<1", "kinetic_energy_and_motion": "F 86%; stretches Sb–F symmetrically"}], "optical_modes_by_where_symmetry_allows_them": {"Raman": "13Ag + 14Bg", "infrared": "15Au + 15Bu"}, "mean_electronic_permittivity": 2.48}, "ground_state": {"method": "r²SCAN", "program": "dft", "energy_above_hull_meV_per_atom": 20, "magnetic_order": "none"}, "notes_on_the_results": {"notes": ["Its lines under 50 cm⁻¹ aren't counted among the strongest, in the shares or in the efficiencies. They lie close to the laser's own line, and their areas go nearly as the inverse square of an unsure frequency. As calculated, and in percent of the strongest line above 50 cm⁻¹, the area is 5 at 34 cm⁻¹.", "In the vibration at 572 cm⁻¹, with the largest move of an atom taken as 0.1 Å, the first-order changes of length include −0.01 to +0.12 Å for Sb–F (1.94 to 2.22 Å long, and changing most at 1.95) and −0.09 to −0.02 Å for Cs–F (3.02 to 3.33 Å long, and changing most at 3.27).", "For the three strongest lines above 50 cm⁻¹, the sites with at least 15% of the kinetic energy are: F3 (41%), F2 (34%) and Sb (16%) in the Ag line at 572 cm⁻¹; F4 (73%) in the Ag line at 531 cm⁻¹; F2 (50%) and F3 (34%) in the Ag line at 485 cm⁻¹. An element's sites are numbered in the structure's order.", "The lowest frequency is too near zero to tell whether the crystal would distort, since for such a vibration a real one under 27 cm⁻¹ can't be told from an imaginary one.", "An imaginary mode, Au at 17i cm⁻¹, isn't Raman-active, and so isn't among the lines.", "Its harmonic spectrum, by frozen waves, has a mode of 19i cm⁻¹ at the zone-boundary point q = (1, 0, 0), so the crystal may distort at 0 K, and all of this is for the undistorted structure.", "The remaining notes are on the crystal's structure and ground state.", "The crystal's relaxation moved far from the starting structure.", "The crystal lies 20 meV per atom above another structure of this formula, a measured one (COD 4343796) in space group C2/c too but with its atoms arranged differently."]}, "run_times": {"this_property": ["r²SCAN DFPT Γ-point phonons, permittivity and Born charges with their ground state (20 atoms, 30 k-points, further k-points of its own for the field's response): 65 s on 16 vCPUs (Intel Xeon).", "r²SCAN DFPT Raman tensors and χ⁽²⁾ with their ground state (20 atoms, 9 k-points, 36-point k-mesh for the density and further k-points of its own for the field's response): 92 s on 16 vCPUs (Intel Xeon).", "Together these used 42 vCPU-minutes."]}}